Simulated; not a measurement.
{"film": "amorphous In–Zn oxide (In:Zn = 1:2)", "defect": "a doubly ionised oxygen vacancy", "series": "Oxygen vacancies in whole cells of amorphous In–Ga–Zn oxides, from film to film", "method": "Plane-wave PAW DFT in our DFT code, at the one k-point (¼, ¼, ¼) and at the film's own fixed lattice. r²SCAN found the structures, with the middle of a smooth cutoff at 330 eV in the searches and then at 540 eV. HSE06, DD-PBE0 and HISS are single points at those structures, at 510 eV. DD-PBE0 has 1/ε∞ = 0.249 of exact exchange, by the film's calculated ε∞, and HISS is a double range-separated hybrid. An even number of electrons was relaxed without spin, and then tested for a lower magnetic state in r²SCAN, but not in the hybrids. \"HSE06, relaxed\" has each structure converged again in HSE06. The search alone was at the k-point (½, ½, ½). A site is named by the metals about its O in the perfect film. A vacancy's site is the O's place that is left over when all O are matched to those by the least movement. The vacancy was relaxed at every O, and again with each near O halfway into it. Further starts came from a learned potential, which relaxed nine hard shakes at every O, and annealed the 16 lowest sites for 16 ps at up to 900 K. The neutral vacancy was relaxed at every O and about the lowest ionised forms, with metals drawn together, but had no anneal of its own, which may raise the level. A neutral form counts only if it keeps its electrons, though one that gives them to the conduction band may lie lower. A minimum or a hop wasn't kept if its atoms that move over 0.5 Å (16 or more, for a neutral form) form a chain across the cell, and so join their own images. A glass can relax for good when it's disturbed. So at low or limiting minima the defect was undone and the film relaxed, and any gain of over 0.05 eV was added back there, and at each minimum that is nearer to that film than to the first. That test can miss a gain, so a low site may still owe some of its depth to one. It can also find a gain that a form hadn't taken, which puts that form too high. A vacancy's O was put back in its own place and in other holes, 24 of them for the lowest sites. A minimum's chain across the cell was counted from the first film. But once the search had ended, up to two refused minima of charge +2 were tested further, if they lay over 0.05 eV under the lowest and had no chain as counted from a film that had relaxed for good. Each was kept if it stayed that low after more tests for a gain, and also after allowing for its change against plain vacancies in a cell four times as large. A gain that those tests found was also added back at any kept minimum that is nearer to its film than to every earlier one. The table's energies are r²SCAN single points at 540 eV on the search's structures. An O's lowest minimum may also be one that the search for hops came upon, and the low sites were searched hardest. The cell's lowest were relaxed again at 540 eV. A linear fit of ours, of the hybrids' energies to interatomic distances, then picked any further minima of charge +2 that a hybrid might put under the lowest, and up to three of those were converged too. One was passed over if it lay in another relaxed film, or if its own or a neighbour's undoing showed a gain in r²SCAN, or by that fit one of over half its depth in a hybrid. No value is the fit's. A formation energy has the Fermi level at the same method's conduction edge, with the atoms at rest, counts O from ½O₂ and H from ½H₂, and has Kumagai and Oba's correction for a charge's images, as the mean over the cell's converged structures at that charge. The level is the Fermi level at which the lowest forms that were found at the two charges tie, wherever they lie in the cell. It's counted from that edge, so one in the gap is negative. Lengths, charges and harmonic wavenumbers are r²SCAN's. In, Ga and Zn count as bonded to O within 2.65, 2.35 and 2.5 Å, and to H within 2.45, 2.2 and 2.25. A bond to O is broken or made if it passes that by 0.15 Å on both sides.", "film's_making": "The film is modelled by 7 cubic, periodic and stoichiometric cells of 156 atoms, with no surface and no hydrogen of their own. A learned potential cooled each from a melt, at 10 K/ps from 1,900 to 700 K, at no pressure. 1 more of this film's cells was dropped for beginning to crystallise. r²SCAN relaxed the cells to zero pressure, though a cube keeps a shear stress of about 1 GPa, and aged them: it put a vacancy (neutral, and +2) or a proton at each O, or a hydride beside each metal atom, relaxed, undid that and relaxed again, and kept any form that was over 0.04 eV lower with no O–O or metal–metal bond. A wider search can still find lower ones. A sputtered or ALD film isn't made so, and its structure may differ.", "known_errors": "In six cells of different compositions, r²SCAN's search for the ionised vacancy went on with more starts at every O, about 65% more hops and a longer anneal at 1,000 K, which lowered the lowest site in two, by 0.05 and 0.15 eV (2 and 10% of the long-range barrier). None of those cells was of lowered density. A minimum that is nearer to several relaxed films than to the first takes the greatest of their gains, which may be too much. At the search's own sites every method takes r²SCAN's gain, which the lowest has in about a third of the cells. Some of a site's depth in a hybrid may be a gain of the film's that r²SCAN lacks. The remaining tests were of defects at single sites in such films. Forms in five compositions were relaxed again in cells eight times as large, in r²SCAN at the lower cutoff and with no new search. Some bare vacancies then gave their electrons to the band, and fell by 0.4 to 1.5 eV (30% of r²SCAN's gap or more), so the small cell can hold forms that a film wouldn't. They were all three neutral ones whose filled level lay within 0.3 eV of the conduction edge, three of 13 from there to 0.7, and seven of nine at +1 within 0.6, but none of 13 deeper forms. With electrons kept at the defect, 39 levels moved by 0.05 eV (root mean square; 4% of that gap), and 81 formation energies by 0.06, but 20 others, in which more than five atoms move over 0.5 Å, by 0.18 (15%). At the same structures, 16 r²SCAN levels differed in VASP by 0.04 eV, and 40 formation energies by 0.07 (root mean squares; 3 and 5% of the gap). From each method's conduction edge, 29 levels lay on average 0.57 eV higher in r²SCAN than in the RPA with G₀W₀'s edge, and 0.40 higher in HSE06 (19 and 14% of G₀W₀'s gap). DD-PBE0's and HISS's differed from the RPA's by 2 and 5% of it (root mean squares), though their gaps are 17% wider.", "lab_check": "We found no measured thermodynamic level or formation energy of this defect in an amorphous film, so those and their trends with composition are unchecked. In crystalline ZnO, each method makes the vacancy deep, with no stable +1 charge, as is observed. Its filled level's depth there was 32% (1.0 eV) less than its absorption peak's energy in HSE06, which misses our bar of 0.8 eV, and 9 to 11% less in DD-PBE0 and HISS. With no bar set, 53 neutral vacancies' filled levels in amorphous InGaZnO₄ were compared with the mean optical depths of states in two sorts of transistor, which were put down to vacancies only by comparison with DFT. On average HSE06's were 17 and 31% too shallow, DD-PBE0's 36 and 13% too deep, and HISS's within 15%. HSE06's gap of amorphous InGaZnO₄ is 21% under measured ones, and DD-PBE0's and HISS's are 8 to 9% over.", "cell": {"name": "cell 5", "atoms": "In24 Zn48 O84", "side_Å": 12.48, "film's_density_g/cm³": 6.17, "defects_per_cm³": "5e+20"}, "table_in_r²SCAN": {"columns": "the O that was taken out and its metals; after a plain relaxation, the O whose place is vacant, the furthest move of an atom in Å and the energy; and the energy of the lowest minimum that was found with the first O's place vacant. Energies are in eV, over the table's lowest.", "rows": ["72 InZn3 72 0.8 2.65 2.65", "73 InZn3 73 1.3 1.92 1.92", "74 InZn3 100 1.8 0.75 1.48", "75 In2Zn2 75 0.9 1.02 0.97", "76 Zn4 76 0.8 2.81 2.81", "77 In2Zn2 77 0.6 1.66 1.66", "78 In2Zn2 78 0.4 2.04 1.65", "79 In2Zn2 79 0.5 0.97 0.79", "80 In2Zn2 80 1.1 2.58 2.38", "81 In4 81 0.3 1.98 1.98", "82 InZn3 82 0.4 1.83 1.78", "83 In3Zn2 83 0.8 1.59 1.59", "84 In2Zn 84 0.7 1.46 0.97", "85 In3 85 1.2 0.59 0.54", "86 InZn3 86 0.8 1.34 1.34", "87 In2Zn 87 0.8 1.79 1.44", "88 In2Zn2 88 0.9 2.89 2.88", "89 In3Zn 106 2.6 0.29 1.25", "90 In2Zn2 90 0.4 1.69 1.02", "91 InZn3 91 1.0 0.69 0.69", "92 In2Zn2 92 0.7 1.49 1.49", "93 InZn3 93 0.5 2.37 2.24", "94 In3Zn 94 0.6 2.55 2.52", "95 InZn3 95 0.5 0.89 0.89", "96 In2Zn2 96 1.0 1.10 0.69", "97 In2Zn2 97 0.6 1.85 1.72", "98 InZn3 98 0.5 1.75 1.75", "99 InZn3 155 1.5 1.31 1.31", "100 In2Zn2 137 2.1 0.83 0.00", "101 In2Zn2 101 0.6 1.87 1.87", "102 InZn3 102 1.3 1.94 1.21", "103 In3 103 0.8 1.61 1.39", "104 In2Zn2 104 0.7 1.55 1.37", "105 Zn4 105 0.5 2.47 2.47", "106 InZn3 106 1.1 0.29 0.29", "107 In3Zn 107 0.5 1.55 1.06", "108 Zn4 108 0.5 1.78 1.57", "109 InZn3 109 0.9 1.67 1.67", "110 In2Zn2 110 1.2 1.19 1.11", "111 InZn3 111 1.4 1.22 1.08", "112 InZn3 112 1.2 1.64 1.64", "113 In2Zn2 129 2.0 0.80 1.14", "114 InZn3 114 1.2 1.51 1.51", "115 InZn3 115 0.8 0.75 0.75", "116 InZn3 116 0.7 0.98 0.82", "117 Zn4 117 1.0 2.58 2.53", "118 In2Zn2 95 2.5 0.89 1.03", "119 Zn4 119 1.3 1.42 1.31", "120 Zn4 120 0.6 0.87 0.70", "121 InZn3 121 0.8 1.87 1.87", "122 In2Zn 122 0.6 1.24 1.22", "123 In2Zn2 75 1.6 1.18 none", "124 In2Zn 124 1.4 1.37 1.32", "125 InZn4 125 1.2 0.58 0.55", "126 In2Zn 126 1.4 0.74 0.56", "127 Zn4 127 0.7 2.08 1.76", "128 In3Zn 125 1.8 0.59 1.68", "129 Zn4 129 0.8 0.59 0.59", "130 In2Zn2 130 1.0 1.11 0.08", "131 InZn3 131 0.6 1.15 0.93", "132 InZn3 132 0.5 2.30 2.28", "133 In2Zn2 133 0.6 1.54 1.54", "134 InZn3 134 0.9 1.17 1.16", "135 Zn4 135 1.3 1.15 1.03", "136 In2Zn2 136 1.0 1.96 1.38", "137 In3Zn 137 0.6 0.83 0.66", "138 In3Zn 138 1.0 1.89 1.89", "139 In2Zn 139 0.6 0.61 0.54", "140 In3Zn 140 0.5 2.02 2.00", "141 InZn3 141 0.9 1.28 1.11", "142 In3Zn 84 2.9 1.46 none", "143 Zn3 143 0.6 0.73 0.64", "144 InZn3 144 1.0 1.85 1.83", "145 InZn3 145 1.0 2.62 2.12", "146 In3Zn 130 2.0 1.11 1.33", "147 InZn3 147 0.8 2.55 2.55", "148 Zn4 148 1.4 2.01 2.01", "149 In4 149 1.4 1.29 1.29", "150 In2Zn2 150 0.7 1.51 1.51", "151 In3Zn 151 0.3 1.92 1.72", "152 Zn4 95 3.1 0.89 3.02", "153 Zn4 153 0.7 1.40 1.40", "154 InZn3 154 0.6 1.23 1.23", "155 In2Zn2 155 0.9 0.95 0.91"], "after_a_plain_relaxation": {"mean_eV": 1.48, "standard_deviation_eV": 0.62, "mean_by_metals_eV": {"In2Zn": "1.20 at 6 sites", "In3Zn": "1.42 at 10 sites", "In2Zn2": "1.48 at 22 sites", "InZn3": "1.54 at 27 sites", "Zn4": "1.67 at 12 sites"}}}, "cell's_gap_eV": {"r²SCAN": 0.97, "HSE06": 2.05, "DD-PBE0": 2.73, "HISS": 2.95, "HSE06, relaxed": 2.1}, "lowest_at_charge_+2": [{"site": "O 100 (In2Zn2)", "its_metals_in_the_perfect_film_(and_how_many_O_each_has)": "Zn at 1.90 Å (4 O), In at 2.07 Å (5 O), Zn at 2.15 Å (5 O), In at 2.22 Å (6 O)", "film's_change": {"furthest_move": "O by 1.54 Å", "move_over_0.5_Å": "15 O, 6 Zn and 1 In", "bonds_broken": "2 In–O and 16 Zn–O", "bonds_made": "6 In–O and 15 Zn–O"}, "atoms_within_3.5_Å_xyz": "Zn 1.04 -1.34 0.15; O -0.80 1.14 1.12; O 1.50 0.15 -1.02; In -1.95 -0.56 0.53; Zn 1.30 1.59 0.53; O -0.55 -2.00 1.06; O -1.93 0.75 -1.21; In -0.02 1.07 -2.23; O 0.31 2.86 -0.84; O 0.56 -2.81 -1.20; O 2.63 -0.99 1.32; In -1.85 2.61 -0.17; Zn -0.31 1.15 3.00; O 1.59 1.49 2.58; O -2.57 -1.84 -1.25", "formation_energy_eV": {"r²SCAN": 1.45, "HSE06": 1.51, "DD-PBE0": 2.13, "HISS": 2.38, "HSE06, relaxed": 1.58}, "notes": ["The site and the change that are given are counted from the first film, by which this form spans the cell. It lies nearer to a film that has itself relaxed, in which it's the vacancy of an O on In2Zn2, 3.3 Å from that site, and moves 3 atoms by over 0.5 Å. It was kept after the search had ended, so no hop from it or neutral form about it was tried, and the barrier and D take the search's way across, which wasn't sought in its own film.", "In r²SCAN at the search's settings it lies 0.28 eV (21% of the long-range barrier) under the lowest site that the search kept. Relaxed again in a cell four times as large, where its form may change, it falls by 0.13 eV (10%) against plain vacancies, which isn't included.", "Its own film has gained 0.13 eV in the search's r²SCAN, and at the higher cutoffs 0.12 eV in r²SCAN, 0.08 eV in HSE06, 0.08 eV in DD-PBE0 and 0.04 eV in HISS. Each method had its own gain added back, with HSE06's for relaxed HSE06. A further 0.06 eV was added in every method, for a lower film that its own or another minimum's test found. For D that gain is a free energy, with both films' vibrations, and is never under zero. The search's own sites lack those corrections, so their shares of the time don't quite compare, and for D at the edge the neutral form has the vibrations of the lowest of them."]}, {"site": "O 130 (In2Zn2)", "its_metals_in_the_perfect_film_(and_how_many_O_each_has)": "Zn at 1.99 Å (4 O), Zn at 2.05 Å (4 O), In at 2.26 Å (6 O), In at 2.26 Å (5 O)", "film's_change": {"furthest_move": "O by 1.51 Å", "move_over_0.5_Å": "15 O, 6 Zn and 1 In", "bonds_broken": "2 In–O and 12 Zn–O", "bonds_made": "4 In–O and 14 Zn–O"}, "atoms_within_3.5_Å_xyz": "O -1.50 0.95 -0.71; Zn -0.34 1.90 0.65; Zn 1.79 -0.62 1.05; O 0.91 0.93 1.82; O 1.81 -1.44 -0.76; In 0.12 1.08 -2.20; O -1.78 -2.08 -0.59; In 0.10 -2.47 -1.33; In -2.81 -0.43 0.24; O 0.49 2.76 -0.93; O 0.18 -0.88 -2.86", "formation_energy_eV": {"r²SCAN": 1.52, "HSE06": 1.59, "DD-PBE0": 2.2, "HISS": 2.52, "HSE06, relaxed": 1.65}, "notes": ["The site and the change that are given are counted from the first film, by which this form spans the cell. It lies nearer to a film that has itself relaxed, in which it's the vacancy of an O on In2Zn2, 0.2 Å from that site, and moves one atom by over 0.5 Å. It was kept after the search had ended, so no hop from it or neutral form about it was tried, and the barrier and D take the search's way across, which wasn't sought in its own film.", "In r²SCAN at the search's settings it lies 0.20 eV (14% of the long-range barrier) under the lowest site that the search kept. Relaxed again in a cell four times as large, where its form may change, it falls by 0.18 eV (13%) against plain vacancies, which isn't included.", "Its own film has gained 0.13 eV in the search's r²SCAN, and at the higher cutoffs 0.12 eV in r²SCAN, 0.08 eV in HSE06, 0.08 eV in DD-PBE0 and 0.04 eV in HISS. Each method had its own gain added back, with HSE06's for relaxed HSE06. A further 0.06 eV was added in every method, for a lower film that its own or another minimum's test found. For D that gain is a free energy, with both films' vibrations, and is never under zero. The search's own sites lack those corrections, so their shares of the time don't quite compare, and for D at the edge the neutral form has the vibrations of the lowest of them."]}], "lowest_at_charge_0,_from_225_starts": [{"site": "O 100 (In2Zn2)", "trapped_electrons": {"of_the_highest_filled_level": "In with 4 O has 17% (and gains 0.60 e), Zn with 3 O has 13% (and gains 0.30 e)", "closest_of_those_metals": "In–Zn at 2.62 Å, against 3.19 in the perfect film"}, "film's_change": {"furthest_move": "O by 1.30 Å", "move_over_0.5_Å": "6 O and 3 Zn", "bonds_broken": "8 Zn–O", "bonds_made": "2 In–O and 5 Zn–O"}, "atoms_within_3.5_Å_xyz": "Zn 0.77 -1.28 0.21; O 1.60 0.04 -0.96; In -1.81 -0.94 0.51; O -1.77 0.68 -1.07; Zn 1.57 1.56 0.33; In 0.05 0.88 -2.26; O 0.37 2.65 -0.87; O 1.38 1.33 2.25; Zn -0.50 1.01 2.85; O 0.43 -2.86 -1.05; O -2.04 1.56 1.76; O 1.71 -1.91 1.80; In -1.83 2.61 -0.22", "formation_energy_eV": {"r²SCAN": 2.49, "HSE06": 2.31, "DD-PBE0": 2.33, "HISS": 2.71, "HSE06, relaxed": 2.3}, "notes": ["Here, in r²SCAN, the highest filled level lies over the conduction edge or within 0.3 eV of it, so in a larger cell the band may take its electrons."]}, {"site": "O 100 (In2Zn2)", "trapped_electrons": {"of_the_highest_filled_level": "In with 4 O has 15% (and gains 0.55 e), Zn with 3 O has 12% (and gains 0.29 e)", "closest_of_those_metals": "In–Zn at 2.62 Å, against 3.19 in the perfect film"}, "film's_change": {"furthest_move": "Zn by 1.33 Å", "move_over_0.5_Å": "3 Zn and 8 O", "bonds_broken": "8 Zn–O", "bonds_made": "1 In–O and 7 Zn–O"}, "atoms_within_3.5_Å_xyz": "Zn 0.72 -1.23 0.08; O 1.71 0.09 -0.95; In -1.84 -0.92 0.54; O -1.74 0.71 -1.01; Zn 1.65 1.61 0.35; In 0.06 0.92 -2.21; O 0.41 2.69 -0.81; O 1.58 -1.81 1.69; O 1.45 1.36 2.27; Zn -0.44 1.06 2.84; O 0.45 -2.83 -1.11; In -1.80 2.64 -0.18; O -2.06 1.61 1.86; O -1.25 -3.01 1.12", "formation_energy_eV": {"r²SCAN": 2.59, "HSE06": 2.53, "DD-PBE0": 2.57, "HISS": 3.21, "HSE06, relaxed": 2.52}, "notes": ["Here, in r²SCAN and HSE06, the highest filled level lies over the conduction edge or within 0.3 eV of it, so in a larger cell the band may take its electrons.", "Here or in a minimum beside it the film itself has relaxed for good, for which 0.09 eV, from the search, was added to every method's energy."]}, {"site": "O 99 (InZn3)", "trapped_electrons": {"of_the_highest_filled_level": "In with 4 O has 16% (and gains 0.58 e), Zn with 3 O has 12% (and gains 0.34 e), Zn with 3 O has 8% (and gains 0.21 e)", "closest_of_those_metals": "Zn–Zn at 2.59 Å, against 2.91 in the perfect film"}, "film's_change": {"furthest_move": "O by 0.59 Å", "move_over_0.5_Å": "1 O", "bonds_broken": "1 Zn–O", "bonds_made": "1 Zn–O"}, "atoms_within_3.5_Å_xyz": "In -1.13 0.80 0.87; Zn -0.55 -0.62 -1.41; Zn 0.51 -1.65 0.72; Zn 2.14 1.02 0.16; O 0.81 1.24 1.92; O 2.28 -0.97 0.37; O 1.80 1.05 -1.82; O -1.41 0.79 -2.45; Zn -0.06 2.31 -1.86; O -2.35 -1.61 -1.05; O 0.72 -1.65 -2.47; Zn 2.42 -0.94 -1.68; O 1.10 2.98 -0.02; O 0.36 -1.68 2.72; O -2.39 -0.29 2.18; O -0.02 -3.44 0.04", "formation_energy_eV": {"r²SCAN": 2.8, "HSE06": 2.54, "DD-PBE0": 2.56, "HISS": 2.95, "HSE06, relaxed": 2.54}}, {"site": "O 126 (In2Zn)", "trapped_electrons": {"of_the_highest_filled_level": "In with 3 O has 18% (and gains 0.74 e), Zn with 3 O has 10% (and gains 0.29 e)", "closest_of_those_metals": "In–Zn at 2.73 Å, against 3.36 in the perfect film"}, "film's_change": {"furthest_move": "In by 0.53 Å", "move_over_0.5_Å": "1 In", "bonds_made": "1 In–O"}, "atoms_within_3.5_Å_xyz": "In -1.16 -0.66 0.64; Zn 0.33 -0.56 -1.64; In 1.90 0.68 0.40; O 1.99 0.62 -1.84; O 1.48 -0.05 2.40; O -1.32 0.02 -2.54; O -0.55 -2.16 2.00; O 1.23 2.70 0.43; Zn -0.74 2.84 0.64; O -2.11 2.09 -0.57; Zn 1.49 -1.98 1.83; O 2.81 -1.30 0.35; O -2.24 -2.26 -0.32; O -2.97 0.15 1.58; O 1.42 -2.07 -2.26; Zn 0.14 0.95 3.31", "formation_energy_eV": {"r²SCAN": 2.83, "HSE06": 2.63, "DD-PBE0": 2.64, "HISS": 3.08, "HSE06, relaxed": 2.62}}], "level_(+2/0)_from_the_conduction_edge_eV": {"r²SCAN": 0.52, "HSE06": 0.4, "DD-PBE0": 0.1, "HISS": 0.17, "HSE06, relaxed": 0.36}, "methods_agree_on_its_sign": true, "notes": ["The defect was undone at 82 minima of charge +2, and gains of up to 0.35 eV were added back at 40 of all 526."], "run_times": ["rough r²SCAN relaxations of a search, in our DFT code, 108 runs (155 atoms): 278 to 1,553 s each on 4 vCPUs (AMD EPYC, Intel Xeon).", "relaxations with a learned potential, and not DFT, 2 runs (155 atoms): 63 to 75 s each on one shared H100.", "anneals by molecular dynamics, and relaxations with a learned potential, and not DFT, 2 runs (155 atoms): 280 to 465 s each on one shared H100.", "r²SCAN single points at the search's sites, with the search for lower states, in our DFT code, 7 runs (155 atoms): 16 to 84 s each on one H100.", "r²SCAN relaxation and single point, in our DFT code, 13 runs (155 to 156 atoms): 154 to 533 s each on 8 vCPUs (AMD EPYC, Intel Xeon).", "single points in HSE06, DD-PBE0, HISS, with the search for lower states, in our DFT code, 26 runs (155 to 156 atoms): 37 to 55 s each on one H100.", "HSE06 relaxation and single point, in our DFT code, 12 runs (155 atoms): 20 to 33 s each on one H100.", "r²SCAN relaxation and single point, in our DFT code (156 atoms): 11 s on one H200.", "single points in HSE06, DD-PBE0, HISS, with the search for lower states, in our DFT code (156 atoms): 35 s on one H200.", "HSE06 relaxation and single point, in our DFT code (156 atoms): 19 s on one H200.", "rough r²SCAN relaxations of a search, in our DFT code (156 atoms): 45 s on 8 vCPUs (AMD EPYC).", "single points in r²SCAN, HSE06, DD-PBE0, HISS, with the search for lower states, in our DFT code (156 atoms): 94 s on one H200.", "single points in HSE06, with the search for lower states, in our DFT code (156 atoms): 32 s on one H200.", "the whole cell's rough r²SCAN force constants, by finite differences, in our DFT code, 22 runs (155 to 156 atoms): 106 to 186 s each on one H100.", "r²SCAN saddle search and single point, in our DFT code, 13 runs (155 atoms): 147 to 583 s each on 8 vCPUs (AMD EPYC, Intel Xeon).", "HSE06 saddle search and single point, in our DFT code, 13 runs (155 atoms): 23 to 52 s each on one H100.", "the molecule O₂ in each method, in our DFT code (2 atoms): 65 s on one H200."]}